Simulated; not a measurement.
{"formula": "Y6GaS4", "space_group": "Cmcm", "property": "Bader charges", "method": {"name": "r²SCAN, with Bader's analysis of the density", "program": "our DFT code", "known_error": "In our tests on over 100 crystals, our DFT code's and VASP's mean charges of an element differed by 0.01 e in the median, and by about 0.3 e at most, in perchlorates, where our DFT code's match a calculation with all the electrons."}, "notes": ["Sites are numbered by element in the order of the structure's list, and are given only where an element's atoms differ by 0.05 e or more.", "A Bader charge is not an oxidation state: in a salt it's usually smaller, and in an alloy it also counts how the atoms share the space.", "Our own script averages the atoms' charges, and gives any maximum of the density on a bond between two like atoms of a non-metal or metalloid to those atoms.", "Electrons between the atoms, as in an electride, count as an atom's unless the density has a maximum there."], "structure": {"cell": {"a": 3.906, "b": 12.965, "c": 19.953}, "sites": [["Y", "4a", 0, 0, 0], ["Y", "4c", 0, 0.1642, 0.25], ["Y", "8f", 0, 0.2725, 0.5854], ["Y", "8f", 0, 0.454, 0.1632], ["Ga", "4c", 0, 0.8348, 0.25], ["S", "8f", 0, 0.0906, 0.1229], ["S", "8f", 0, 0.3619, 0.0399]], "relaxed_in": "r²SCAN", "starting_structure": "a calculated one from the Alexandria database"}, "values": {"mean_charges_e": {"Y": 1.56, "Ga": -2.26, "S": -1.73}, "charges_of_unlike_sites_e": {"Y1": 1.75, "Y2": 1.41, "Y3": 1.68, "Y4": 1.42}, "mean_basin_volumes_Å3": {"Y": 17.4, "Ga": 38.8, "S": 26.9}, "electrons_outside_the_atoms_per_formula_unit": 0.16}, "ground_state": {"method": "r²SCAN", "program": "our DFT code", "energy_above_hull_meV_per_atom": 0, "magnetic_order": "none"}, "notes_on_the_results": {"notes": ["The density has maxima away from the nuclei, whose 0.16 electrons per formula unit belong to no atom."]}, "run_times": {"this_property": ["Our DFT code, r²SCAN single point with Bader charges (22 atoms, 216 k-points): 28 s on 16 vCPUs (AMD EPYC)."]}}